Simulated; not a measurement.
{"formula": "Ba2YTaO6", "space_group": "Fm-3m", "property": "point defect", "of": {"defect": "interstitial H"}, "method": {"name": "HSE06 supercell at one k-point, with the atoms held where r²SCAN left them after a search in PBEsol, and corrected for its size", "program": "VASP 6.6.1, with our DFT code for the band gap and the permittivities, and pydefect 0.10.1 for the correction", "known_error": "Hydrogen's levels were 0.09 eV from measured ones on average in eight semiconductors, though in wide gaps it came out deep where a shallow state is also seen."}, "notes": ["Charges from +1 to −1 were calculated, in a supercell of 60 atoms whose images lie 10.4 Å apart. There, at one mean-value k-point, away from Γ, VASP relaxed nine defect structures with PBEsol, and then, with r²SCAN, the best at each charge that the defect held. A relaxation stops, often at its first step in the second functional, once it is predicted to gain under 4 meV more in the first or 8 meV in the second, and that gain is counted. One that runs out of steps may have up to 50 meV left. The size correction (after Kumagai and Oba) uses a static permittivity of 44.", "Only its likeliest places were calculated, so a lower one may have been missed. Only the nearest neighbours are listed, so longer bonds may be left out.", "In such a compound of Ta, HSE06's gap may be too wide as well as too narrow, and the levels' depths err with it.", "The remaining notes are on the crystal's structure and ground state.", "In a wide-gap oxide of Ti, V, Nb, Ta, Mo or W, the gap in r²SCAN is typically 0 to 15% below the measured edge of absorption, by our tests."], "caution": "Some of these results are doubtful; see the notes after them.", "values": {"host_band_gap_eV": 4.96, "stable_charges": [1, -1], "transition_levels": [{"charges": "+1/-1", "above_valence_band_eV": 3.95, "below_conduction_band_eV": 1.01}]}, "structure": {"cell": {"a": 8.458}, "sites": [["Ba", "8c", 0.25, 0.25, 0.25], ["Y", "4a", 0, 0, 0], ["Ta", "4b", 0.5, 0.5, 0.5], ["O", "24e", 0.2643, 0, 0]], "relaxed_in": "r²SCAN", "starting_structure": "a calculated one from the Materials Project"}, "ground_state": {"method": "r²SCAN", "program": "our DFT code", "energy_above_hull_meV_per_atom": 0, "magnetic_order": "none"}, "notes_on_the_results": {"notes": ["The perfect crystal gains by a distortion that a defect or a carrier set off in another calculation, so it is probably unstable at 0 K, and these numbers are for the undistorted form.", "VASP then ran HSE06 on four of the defect's structures and on the perfect cell, with the atoms held. Those are the states that were stable in r²SCAN or might become so, and the hybrid hasn't tested any other charge. The valence-band top is the perfect cell's highest level, moved by r²SCAN's step from its k-point to the true top, and the gap of 5.0 eV is HSE06's by our DFT code. These values leave out spin–orbit coupling, which narrows the ground state's gap by 0.07 eV.", "As the Fermi level rises through the gap, the defect's charge goes from +1 to −1. (+1/−1) lies 3.95 eV above the valence-band top and 1.01 eV below the conduction-band bottom. It takes more than one electron at once (negative U), and there the charge 0 lies 1.00 eV higher by a hydrogen-like estimate.", "Counting from the valence-band top, the study from r²SCAN's energies, in the same gap, has (+1/−1) at 3.88 eV.", "At a charge of +1, it has 1 O at 0.98 Å. At a charge of −1, it has 1 Ta at 1.87 Å, 2 O at 2.15 to 2.18 Å and 2 Ba at 2.47 Å, and 2 O atoms have moved 0.6 to 0.7 Å away from it.", "Another form of this crystal is 1 meV per atom lower, so this one may be unstable to a distortion that this supercell can't hold."]}, "run_times": {"this_property": ["Our DFT code, HSE06 single point (10 atoms, 4×4×4 k-mesh): 15 s on 16 vCPUs (AMD EPYC).", "Our DFT code, r²SCAN single point with band energies (10 atoms, 5×5×5 k-mesh, bands at 4 k-points): 6 s on 4 vCPUs (AMD EPYC).", "Our DFT code, r²SCAN DFPT Γ-point phonons, permittivity and Born charges with their ground state (10 atoms, 4×4×4 k-mesh, further k-points of its own for the field's response): 40 s on 4 vCPUs (Intel Xeon).", "pydefect, finite-size charge corrections, 14 runs: 2 to 3 s each on 4 vCPUs, summing to 31 s.", "Its runs, timed or not, include those on the perfect crystal, and the semilocal search for the defect's structures."]}}